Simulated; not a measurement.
{"formula": "Pt5Cu2Sn", "space_group": "Pbam", "property": "optical response and colour of a metal", "method": {"name": "r²SCAN", "program": "dft", "known_error": "In our tests on 21 metals, its reflectance near 633 nm missed the measured one by 4 percentage points in the median, but by 19 to 28 in copper, TiN and AuAl₂, and in an earlier test by 38 in VN."}, "notes": ["The spectrum is that of independent particles, without local fields or spin–orbit coupling. The free electrons' damping isn't calculated, but taken as 0.1 eV. The transitions between bands are smeared by 0.1 eV, and their lifetimes, which would smooth peaks and dips, are left out.", "A reflectance is a flat surface's at normal incidence, and the colour is that of its mirror reflection in daylight. They and ε are means over polarisations. The film is free-standing and has that mean ε, and the sunlight is AM1.5G. The sphere is far smaller than the wavelength, and a value for a range is a mean over photon energy.", "r²SCAN puts the filled d bands of Cu too high, so any transitions from them begin too low, in a true metal by some tenths of an eV.", "The lowest plasmon is taken as the first energy at which ε₁ rises through zero with an ε₂ under 2, or under 5 if that zero is sharp. The strongest peak of energy loss can lie far higher. Over 8 eV ε₁ often grazes zero, so the plasmon can be many eV wide, and another zero could have counted. Its energy hasn't been tested against measurement."], "values": {"unscreened_plasma_energy_of_free_electrons_eV": 4.02, "least_unscreened_plasma_energy_over_polarisations_eV": 3.6, "polarisation_of_plasmon_and_onset": "along b", "lowest_plasmon_eV": 20.29, "interband_onset_eV": null, "reflectance_percent": {"450 nm": 58, "550 nm": 65, "633 nm": 68, "650 nm": 68}, "permittivity_at_633_nm": {"ε1": -13, "ε2": 22}, "interband_ε2": {"0.5 eV": 103, "0.75 eV": 72, "1 eV": 56, "1.25 eV": 46, "1.5 eV": 35, "2 eV": 21, "3 eV": 11, "5 eV": 6.0}, "plasmonic_quality_−ε1/ε2_at_633_nm": 0.59, "colour_CIELAB": {"L*": 85, "a*": 0, "b*": 6, "C*": 7}, "sunlight_absorbed_by_an_opaque_piece_percent": 32, "daylight_through_a_10_nm_film_percent": 23, "width_of_hyperbolic_range_eV": 0.0, "absorption_of_a_small_sphere_in_water_um2_per_um3": {"400 to 700 nm": 17, "700 to 1350 nm": 3.3}, "mean_interband_ε2_from_800_to_2500_nm": 59}, "structure": {"cell": {"a": 5.52, "b": 10.916, "c": 3.981}, "sites": [["Pt", "2a", 0, 0, 0], ["Pt", "4g", 0.0239, 0.2543, 0], ["Pt", "4h", 0.2374, 0.6195, 0.5], ["Cu", "4h", 0.2206, 0.8653, 0.5], ["Sn", "2c", 0, 0.5, 0]], "relaxed_in": "r²SCAN", "starting_structure": "a calculated one from the Alexandria database"}, "ground_state": {"method": "r²SCAN", "program": "dft", "energy_above_hull_meV_per_atom": 30, "magnetic_order": "none"}, "notes_on_the_results": {"notes": ["The free electrons' plasma energy is 4.02 eV (4.0 along a, 4.4 along b and 3.6 along c). The plasmon is given for light polarised along b, where the crystal conducts best. That polarisation's ε₁ first rises through zero at 5.36 eV, but with an ε₂ of 5.4 that is too damped to count as a plasmon. The lowest zero that is sharp, or has little loss, is the plasmon at 20.29 eV.", "For light polarised along b, the ε₂ of the transitions between bands is already over 1 at 0.3 eV, the lowest energy that is looked at, so no onset is given. A clear window, in which it stays under 1 just above the plasmon, is looked for only where the plasmon lies under 5 eV.", "At 633 nm, depending on the polarisation, it reflects 67% along a, 66% along b and 71% along c, a contrast of 5 points.", "The absorption of a small sphere of it in water has no strong, clear peak between 0.5 and 5 eV, but rises to 67 μm² per μm³ by 5 eV. The sphere's plasmon needs ε₁ near −3.5 and a small ε₂.", "From 7.30 eV to 8 eV, the highest that is looked at, ε₁ is negative for one polarisation and positive for another, and that is the widest of several such stretches. But to count as hyperbolic it has to be larger in size than ε₂ in both, and no such range is 0.05 eV wide. Within that stretch it comes nearest at 7.60 eV, where ε is −0.01 + 5.5i along a, −0.43 + 5.5i along b and 0.22 + 5.4i along c."]}, "run_times": {"this_property": ["r²SCAN single point with independent-particle optics (16 atoms, 240 k-points, 120-point k-mesh for the optics, 268 bands, k·p interpolation between the k-points): 5.1 min on 4 vCPUs (Intel Xeon)."]}}